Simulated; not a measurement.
{"formula": "Zr3As2P", "space_group": "Immm", "property": "optical response and colour of a metal", "method": {"name": "r²SCAN", "program": "dft", "known_error": "In our tests on 21 metals, its reflectance near 633 nm missed the measured one by 4 percentage points in the median, but by 19 to 28 in copper, TiN and AuAl₂, and in an earlier test by 38 in VN."}, "notes": ["The spectrum is that of independent particles, without local fields or spin–orbit coupling. The free electrons' damping isn't calculated, but taken as 0.1 eV. The transitions between bands are smeared by 0.1 eV, and their lifetimes, which would smooth peaks and dips, are left out.", "A reflectance is a flat surface's at normal incidence, and the colour is that of its mirror reflection in daylight. They and ε are means over polarisations. The film is free-standing and has that mean ε, and the sunlight is AM1.5G. The sphere is far smaller than the wavelength, and a value for a range is a mean over photon energy.", "The lowest plasmon is taken as the first energy at which ε₁ rises through zero with an ε₂ under 2, or under 5 if that zero is sharp. The strongest peak of energy loss can lie far higher. Over 8 eV ε₁ often grazes zero, so the plasmon can be many eV wide, and another zero could have counted. Its energy hasn't been tested against measurement."], "structure": {"cell": {"a": 3.813, "b": 5.386, "c": 11.547}, "sites": [["Zr", "2a", 0, 0, 0], ["Zr", "4i", 0, 0, 0.3485], ["As", "4j", 0.5, 0, 0.1712], ["P", "2d", 0.5, 0, 0.5]], "relaxed_in": "r²SCAN", "starting_structure": "a calculated one from the Alexandria database"}, "values": {"unscreened_plasma_energy_of_free_electrons_eV": 4.92, "least_unscreened_plasma_energy_over_polarisations_eV": 3.29, "polarisation_of_plasmon_and_onset": "along b", "lowest_plasmon_eV": 18.62, "interband_onset_eV": null, "reflectance_percent": {"450 nm": 43, "550 nm": 40, "633 nm": 41, "650 nm": 42}, "permittivity_at_633_nm": {"ε1": 1.8, "ε2": 11}, "interband_ε2": {"0.5 eV": 37, "0.75 eV": 26, "1 eV": 29, "1.25 eV": 20, "1.5 eV": 12, "2 eV": 11, "3 eV": 12, "5 eV": 11}, "colour_CIELAB": {"L*": 70, "a*": 0, "b*": -2, "C*": 2}, "sunlight_absorbed_by_an_opaque_piece_percent": 45, "daylight_through_a_10_nm_film_percent": 35, "width_of_hyperbolic_range_eV": 0.0, "absorption_of_a_small_sphere_in_water_um2_per_um3": {"400 to 700 nm": 17, "700 to 1350 nm": 8.5}, "mean_interband_ε2_from_800_to_2500_nm": 24}, "ground_state": {"method": "r²SCAN", "program": "dft", "energy_above_hull_meV_per_atom": 84, "magnetic_order": "none"}, "notes_on_the_results": {"notes": ["The free electrons' plasma energy is 4.92 eV (4.7 along a, 6.3 along b and 3.3 along c). The plasmon is given for light polarised along b, where the crystal conducts best. That polarisation's ε₁ first rises through zero at 1.86 eV, but with an ε₂ of 8.8 that is too damped to count as a plasmon. The lowest zero that is sharp, or has little loss, is the plasmon at 18.62 eV.", "For light polarised along b, the ε₂ of the transitions between bands is already over 1 at 0.3 eV, the lowest energy that is looked at, so no onset is given. A clear window, in which it stays under 1 just above the plasmon, is looked for only where the plasmon lies under 5 eV.", "At 633 nm, depending on the polarisation, it reflects 41% along a, 38% along b and 45% along c, a contrast of 7 points.", "The absorption of a small sphere of it in water has no strong, clear peak between 0.5 and 5 eV, but rises to 42 μm² per μm³ by 5 eV. The sphere's plasmon needs ε₁ near −3.5 and a small ε₂.", "From 0.53 eV to 1.02 eV, ε₁ is negative for one polarisation and positive for another, and that is the widest of several such stretches. But to count as hyperbolic it has to be larger in size than ε₂ in both, and no such range is 0.05 eV wide. Within that stretch it comes nearest at 0.75 eV, where ε is −34 + 31i along a, −61 + 21i along b and 17 + 44i along c."]}, "run_times": {"this_property": ["r²SCAN single point with independent-particle optics (6 atoms, 480 k-points, 240-point k-mesh for the optics, 88 bands, k·p interpolation between the k-points): 48 s on 4 vCPUs (AMD EPYC)."]}}